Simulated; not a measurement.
{"formula": "HgCdS2", "space_group": "Pna2_1", "property": "surface energy and band edges", "of": {"face": "(1 1 0)", "terminations": ["CdS, with CdS at 0.45 Å beneath it as cut", "CdS, with HgS at 0.45 Å beneath it as cut"]}, "method": {"name": "r²SCAN+rVV10 on a slab, with HSE06 for the band edges that are marked so", "program": "dft", "known_error": "In our tests on ten faces, ionisation energies were on average 0.4 eV off in HSE06 and 0.8 in r²SCAN, and up to 1.1 and 1.7 too low (MgO), and seven faces' affinities 0.3 and 0.4 eV off on average, and up to 0.9 and 1.2; the surface energy is untested."}, "notes": ["The slab's two sides differ, so its energy and stress are their means, and any pair of numbers is in the order of the terminations.", "The slab is bare and stoichiometric. A learned potential (PET-OMat) chose its cut and starting positions, from which r²SCAN+rVV10 relaxed it, with its middle held. A reconstruction may have been missed.", "The values leave out spin–orbit coupling.", "The remaining notes are on the crystal's structure and ground state.", "Without spin–orbit coupling, a narrow gap in r²SCAN+rVV10 of a compound of Sb, Te, Hg or Tl can be too wide as well as too narrow."], "values": {"mean_surface_energy_J_per_m2": 0.47, "ionisation_energy_eV": [5.92, 5.94], "electron_affinity_eV": [5.22, 5.24], "ionisation_energy_hse06_eV": [6.26, 6.29], "electron_affinity_hse06_eV": [4.94, 4.96], "mean_tensile_surface_stress_averaged_over_directions_N_per_m": 0.1, "outer_atoms_move_out_from_slab_middle_A": [{"S": 0.13, "Cd": -0.56}, {"Cd": -0.59, "S": 0.11}]}, "structure": {"cell": {"a": 7.2, "b": 8.304, "c": 6.777}, "sites": [["Hg", "4a", 0.0834, 0.1245, 0], ["Cd", "4a", 0.0838, 0.6245, 0.0002], ["S", "4a", 0.0821, 0.6237, 0.6261], ["S", "4a", 0.0844, 0.1269, 0.6224]], "relaxed_in": "r²SCAN+rVV10", "starting_structure": "a calculated one from the Alexandria database", "slab": {"atoms": 48, "thickness_A": 16.3, "surface_cell": {"a": 6.78, "b": 10.99, "gamma": 90.0}}}, "ground_state": {"method": "r²SCAN+rVV10", "program": "dft", "energy_above_hull_meV_per_atom": 25, "magnetic_order": "none"}, "notes_on_the_results": {"notes": ["The cut breaks 5.4 Cd–S (2.53 Å) and 2.7 Hg–S (2.55 to 2.56 Å) bonds per nm², for the two new faces together.", "Another cut of this face gives 0.4 J/m², as the mean of its two sides."]}, "run_times": {"this_property": ["The learned potential PET-OMat, first guess at the structure, which DFT may not use (16 atoms): 8 s on 4 vCPUs (AMD EPYC).", "The learned potential PET-OMat, screening and relaxations of candidate slabs, 3 runs (at most 128 atoms): from 35 s (1 face) to 4.2 min (13 faces) on 16 vCPUs (Intel Xeon), summing to 5.7 min.", "r²SCAN+rVV10 relaxation in a fixed cell, 10 runs (cell with vacuum): from 35 s (32 atoms, 12 k-points, 6 steps) to 96 s (48 atoms, 12 k-points, 7 steps) on 16 vCPUs (AMD EPYC), summing to 10 min.", "r²SCAN+rVV10 single point, 20 runs: from 10 s (16 atoms, 100 k-points) to 57 s (48 atoms, 15 k-points, cell with vacuum) on 16 vCPUs, summing to 10 min.", "r²SCAN+rVV10 single point with band energies, 5 runs (48 atoms, cell with vacuum): from 79 s (20 k-points, bands at 16 k-points) to 2.5 min (15 k-points, bands at 17 k-points) on 16 vCPUs (AMD EPYC), summing to 8.2 min.", "r²SCAN+rVV10 single point with band energies (16 atoms, 54 k-points, bands at 1 k-point): 23 s on 4 vCPUs (AMD EPYC).", "HSE06 single point (16 atoms, 54 k-points): 25 s on 32 vCPUs (AMD EPYC).", "HSE06 single point, 5 runs (32 atoms, cell with vacuum): from 76 s to 2.2 min (both of those: 6 k-points) on 16 vCPUs, summing to 9.5 min.", "Together these used 12 vCPU-hours.", "These runs were for 5 cuts of its faces together."]}}